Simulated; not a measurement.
{"formula": "Au2GeBi", "space_group": "Pmmn", "property": "optical response and colour of a metal", "method": {"name": "r²SCAN", "program": "dft", "known_error": "In our tests on 21 metals, its reflectance near 633 nm missed the measured one by 4 percentage points in the median, but by 19 to 28 in copper, TiN and AuAl₂, and in an earlier test by 38 in VN."}, "notes": ["The spectrum is that of independent particles, without local fields or spin–orbit coupling. The free electrons' damping isn't calculated, but taken as 0.1 eV. The transitions between bands are smeared by 0.1 eV, and their lifetimes, which would smooth peaks and dips, are left out.", "A reflectance is a flat surface's at normal incidence, and the colour is that of its mirror reflection in daylight. They and ε are means over polarisations. The film is free-standing and has that mean ε, and the sunlight is AM1.5G. The sphere is far smaller than the wavelength, and a value for a range is a mean over photon energy.", "r²SCAN puts the filled d bands of Au too high, so any transitions from them begin too low, in a true metal by some tenths of an eV.", "The lowest plasmon is taken as the first energy at which ε₁ rises through zero with an ε₂ under 2, or under 5 if that zero is sharp. The strongest peak of energy loss can lie far higher. Over 8 eV ε₁ often grazes zero, so the plasmon can be many eV wide, and another zero could have counted. Its energy hasn't been tested against measurement."], "values": {"unscreened_plasma_energy_of_free_electrons_eV": 6.48, "least_unscreened_plasma_energy_over_polarisations_eV": 6.03, "polarisation_of_plasmon_and_onset": "along a", "lowest_plasmon_eV": 11.63, "interband_onset_eV": null, "reflectance_percent": {"450 nm": 63, "550 nm": 71, "633 nm": 71, "650 nm": 71}, "permittivity_at_633_nm": {"ε1": -15, "ε2": 21}, "interband_ε2": {"0.5 eV": 107, "0.75 eV": 61, "1 eV": 40, "1.25 eV": 29, "1.5 eV": 24, "2 eV": 20, "3 eV": 12, "5 eV": 6.3}, "plasmonic_quality_−ε1/ε2_at_633_nm": 0.73, "colour_CIELAB": {"L*": 87, "a*": -1, "b*": 6, "C*": 6}, "sunlight_absorbed_by_an_opaque_piece_percent": 25, "daylight_through_a_10_nm_film_percent": 22, "width_of_hyperbolic_range_eV": 0.0, "absorption_of_a_small_sphere_in_water_um2_per_um3": {"400 to 700 nm": 15, "700 to 1350 nm": 3.2}, "mean_interband_ε2_from_800_to_2500_nm": 47}, "structure": {"origin_choice": 2, "cell": {"a": 4.225, "b": 5.582, "c": 7.643}, "sites": [["Au", "4e", 0.25, 0.5015, 0.211], ["Ge", "2a", 0.25, 0.25, 0.9134], ["Bi", "2b", 0.25, 0.75, 0.5791]], "relaxed_in": "r²SCAN", "starting_structure": "a calculated one from the Alexandria database"}, "ground_state": {"method": "r²SCAN", "program": "dft", "energy_above_hull_meV_per_atom": 60, "magnetic_order": "none"}, "notes_on_the_results": {"notes": ["The free electrons' plasma energy is 6.48 eV (7.0 along a, 6.4 along b and 6.0 along c). The plasmon is given for light polarised along a, where the crystal conducts best. With the transitions between bands, the lowest plasmon lies at 11.63 eV, where that polarisation's ε₁ rises through zero and ε₂, with the free electrons' part, is 1.4.", "For light polarised along a, the ε₂ of the transitions between bands is already over 1 at 0.3 eV, the lowest energy that is looked at, so no onset is given. A clear window, in which it stays under 1 just above the plasmon, is looked for only where the plasmon lies under 5 eV.", "At 633 nm, depending on the polarisation, it reflects 73% along a, 67% along b and 73% along c, a contrast of 6 points.", "The absorption of a small sphere of it in water has no strong, clear peak between 0.5 and 5 eV, but rises to 83 μm² per μm³ by 5 eV. The sphere's plasmon needs ε₁ near −3.5 and a small ε₂."]}, "run_times": {"this_property": ["r²SCAN single point with independent-particle optics (8 atoms, 336 k-points, 168-point k-mesh for the optics, 120 bands, k·p interpolation between the k-points): 91 s on 4 vCPUs (AMD EPYC)."]}}